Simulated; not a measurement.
{"material": "Bi(0001) on GeO₂(0001) (quartz structure)", "family": "metal films on oxides and halides", "design": {"metal": "Bi(0001)", "substrate": "GeO2(0001)"}, "interface": "Bi(0001) on GeO₂(0001) (quartz structure)", "metal_structure": "α-arsenic", "model": "A clean film on a clean face, at 0 K. It is strained to a common cell with at least six of its atoms to a layer, and never to a smaller one or a multiple of that, even where the two lattices match, so it usually meets the face at many different sites. The work of adhesion is the work to part them, or twice the metal's surface energy if that is less. The contact angle follows from it by the Young–Dupré equation.", "method": "r²SCAN+rVV10 with PAW at 450 eV, in the DFT code. The learned potential PET-MAD searched for the face's reconstruction and the film's placing, and DFT relaxed the lowest that it found, with the ceramic's lower half held and the film's outer layers rigid. There is no dipole correction. Each material's crystal and surface energy, and an insulator's band edges, were calculated once beforehand, and aren't among this design's timed runs.", "check_against_measurements": {"summary": "The work of adhesion was compared with published wetting, mostly read at second hand (Harding 1970, Ogino 1973, Li 1992, Gladkikh 2015, and others). Nearly all is of liquid drops, whose works were divided by 0.78, the median ratio of the liquids' measured tensions to the calculated surface energies. On 46 pairs, changes were 0.73 J/m² off, against 0.84 for predicting none, but changes of substrate alone were no better than predicting none, and Fe, Co and Ni on silica came out about 1 J/m² too low. So the least change is supported only for a change of metal. A single contact angle, fitted to all pairs, does better, at 0.60. Pairs that reacted in the laboratory were left out, though some are allowed here, such as Ti on MgO. The angle was not scored, and the height and the barrier are unchecked. Three pairs that were found later, on Y₂O₃ and BaTiO₃, were missed by 0.4 to 0.6 J/m², and leave those figures nearly as they are. Only 16 of the listed crystals were compared, so the rest are unchecked, as are films of Sb, Bi and compounds.", "properties": {"work of adhesion": {"bar": "missed, with an error in a change of 0.73 J/m² where at most 0.45 was allowed, and 73% of signs right where 80% were needed", "least_change_taken_as_resolved": "0.8 J/m²"}}, "failed": {"a work of adhesion's change between two substrates": "an error in a change of 0.68 J/m², against a bar of 0.45 and 0.60 for predicting no change"}}, "warnings": ["A barrier below about 1 eV may be no barrier at all, since r²SCAN's Fermi level stops near its own conduction edge, which lies up to 0.8 eV below HSE06's.", "There is no spin–orbit coupling, which weakens the bonds of metallic bismuth, and lowers the conduction edge of a compound of lead or bismuth."], "caution": "Some of these results are doubtful; see the notes after them.", "work_of_adhesion_J_per_m2": 0.25, "work_to_part_J_per_m2": 0.25, "work_to_part_before_sides_relax_J_per_m2": 0.26, "work_to_part_by_PET_MAD_J_per_m2": 0.19, "given_back_as_sides_relax_J_per_m2": {"film": 0.0, "ceramic": 0.01}, "contact_angle_degrees": 101, "metal_surface_energy_J_per_m2": 0.31, "ceramic_surface_energy_mean_of_both_faces_J_per_m2": 1.03, "in_the_top_angstrom_of_a_cell_of_the_bare_face": "3 O and 2 Ge", "area_angstrom2": 147.0, "film_principal_strains": [-0.0394, -0.0394], "angle_as_laid_between_film_shortest_in_plane_bond_and_face_shortest_repeat_degrees": 19.1, "k_mesh": [2, 2, 1], "electron_barrier_with_HSE06_edges_eV": 0.22, "ceramic_HSE06_gap_on_its_mesh_eV": 5.49, "barrier_range_over_the_middle_atoms_eV": 0.15, "barrier_definition": "The bulk's HSE06 conduction edge, lined up on the electrostatic potential at the slab's middle atoms, less the slab's r²SCAN+rVV10 Fermi level. The range is the span of those atoms' line-ups. That span is between single sites of a thin, relaxed slab, and isn't the mean's error. In 173 test designs the innermost atoms alone moved the mean by at most about 0.25 eV.", "bulk_HSE06_and_r2SCAN_edges_seconds_on_16_CPUs": 22, "crystals": ["Bi is indexed in R-3m, with a = 4.521 Å, c = 12.034 Å, as DFT relaxed it. It started from the Crystallography Open Database's entry 9009658, which PET-MAD relaxed first."], "structure_relaxed_by_PET_MAD": {"cell_angstrom": [[2.462, -12.792, 0.0], [12.309, -4.264, 0.0], [0.0, 0.0, 38.934]], "elements": ["O", "O", "O", "O", "O", "O", "O", "Ge", "Ge", "Ge", "Ge", "Ge", "Ge", "Ge", "O", "O", "O", "O", "O", "O", "O", "O", "O", "O", "O", "O", "O", "O", "Ge", "Ge", "Ge", "Ge", "Ge", "Ge", "Ge", "O", "O", "O", "O", "O", "O", "O", "O", "O", "O", "O", "O", "O", "O", "Ge", "Ge", "Ge", "Ge", "Ge", "Ge", "Ge", "O", "O", "O", "O", "O", "O", "O", "O", "O", "O", "O", "O", "O", "O", "Ge", "Ge", "Ge", "Ge", "Ge", "Ge", "Ge", "O", "O", "O", "O", "O", "O", "O", "O", "O", "O", "O", "O", "O", "O", "Ge", "Ge", "Ge", "Ge", "Ge", "Ge", "Ge", "O", "O", "O", "O", "O", "O", "O", "O", "O", "O", "O", "O", "O", "O", "Ge", "Ge", "Ge", "Ge", "Ge", "Ge", "Ge", "O", "O", "O", "O", "O", "O", "O", "O", "O", "O", "O", "O", "O", "O", "Ge", "Ge", "Ge", "Ge", "Ge", "Ge", "Ge", "O", "O", "O", "O", "O", "O", "O", "O", "O", "O", "O", "O", "O", "O", "Ge", "Ge", "Ge", "Ge", "Ge", "Ge", "Ge", "O", "O", "O", "O", "O", "O", "O", "O", "O", "O", "O", "O", "O", "O", "Ge", "Ge", "Ge", "Ge", "Ge", "Ge", "Ge", "O", "O", "O", "O", "O", "O", "O", "Bi", "Bi", "Bi", "Bi", "Bi", "Bi", "Bi", "Bi", "Bi", "Bi", "Bi", "Bi", "Bi", "Bi", "Bi", "Bi", "Bi", "Bi", "Bi", "Bi", "Bi", "Bi", "Bi", "Bi", "Bi", "Bi", "Bi", "Bi", "Bi", "Bi", "Bi", "Bi", "Bi", "Bi", "Bi", "Bi", "Bi", "Bi", "Bi", "Bi", "Bi", "Bi", "Bi", "Bi", "Bi", "Bi", "Bi", "Bi", "Bi", "Bi", "Bi", "Bi", "Bi", "Bi"], "positions_angstrom": [[10.344, -14.812, 5.597], [2.959, -2.02, 5.597], [7.882, -10.548, 5.597], [2.959, -10.548, 5.597], [5.421, -6.284, 5.597], [12.806, -10.548, 5.597], [10.344, -6.284, 5.597], [11.124, -13.364, 6.151], [6.2, -13.364, 6.151], [8.662, -9.1, 6.151], [3.739, -9.1, 6.151], [6.2, -4.836, 6.151], [1.277, -4.836, 6.151], [11.124, -4.836, 6.151], [7.855, -13.357, 5.665], [0.469, -0.565, 5.665], [5.393, -9.093, 5.665], [12.779, -13.357, 5.665], [2.931, -4.829, 5.665], [10.317, -9.093, 5.665], [7.855, -4.829, 5.665], [10.274, -12.003, 5.5], [5.35, -12.003, 5.5], [7.812, -7.739, 5.5], [2.889, -7.739, 5.5], [5.35, -3.475, 5.5], [12.736, -7.739, 5.5], [12.736, -16.267, 5.5], [8.692, -11.94, 6.218], [3.769, -11.94, 6.218], [6.23, -7.676, 6.218], [13.616, -11.94, 6.218], [3.769, -3.412, 6.218], [11.154, -7.676, 6.218], [8.692, -3.412, 6.218], [8.645, -9.071, 7.902], [3.721, -9.071, 7.902], [6.183, -4.806, 7.902], [1.259, -4.806, 7.902], [6.183, -13.335, 7.902], [11.107, -4.806, 7.902], [11.107, -13.335, 7.902], [8.752, -11.855, 7.98], [3.828, -11.855, 7.98], [6.29, -7.591, 7.98], [13.676, -11.855, 7.98], [3.828, -3.327, 7.98], [11.214, -7.591, 7.98], [8.752, -3.327, 7.98], [9.743, -12.954, 8.916], [4.819, -12.954, 8.916], [7.281, -8.69, 8.916], [2.357, -8.69, 8.916], [4.819, -4.426, 8.916], [12.205, -8.69, 8.916], [9.743, -4.426, 8.916], [6.236, -10.022, 9.336], [13.621, -14.286, 9.336], [3.774, -5.758, 9.336], [11.159, -10.022, 9.336], [1.312, -1.494, 9.336], [8.697, -5.758, 9.336], [8.697, -14.286, 9.336], [10.436, -12.447, 10.434], [5.512, -12.447, 10.434], [7.974, -8.183, 10.434], [3.05, -8.183, 10.434], [5.512, -3.919, 10.434], [12.898, -8.183, 10.434], [10.436, -3.919, 10.434], [11.203, -10.935, 10.822], [6.279, -10.935, 10.822], [8.741, -6.671, 10.822], [3.818, -6.671, 10.822], [6.279, -2.407, 10.822], [1.356, -2.407, 10.822], [13.665, -15.199, 10.822], [7.94, -11.151, 11.302], [3.016, -11.151, 11.302], [5.478, -6.887, 11.302], [12.864, -11.151, 11.302], [3.016, -2.623, 11.302], [10.402, -6.887, 11.302], [10.402, -15.415, 11.302], [10.402, -10.2, 12.193], [5.478, -10.2, 12.193], [7.94, -5.936, 12.193], [3.016, -5.936, 12.193], [7.94, -14.464, 12.193], [0.554, -1.672, 12.193], [12.864, -14.464, 12.193], [8.747, -10.434, 12.684], [3.823, -10.434, 12.684], [6.285, -6.17, 12.684], [1.361, -6.17, 12.684], [3.823, -1.906, 12.684], [11.209, -6.17, 12.684], [11.209, -14.698, 12.684], [8.209, -8.874, 13.257], [3.277, -8.875, 13.248], [5.745, -4.612, 13.261], [13.124, -8.873, 13.244], [5.745, -13.137, 13.254], [10.656, -4.614, 13.252], [10.658, -13.142, 13.254], [8.554, -11.493, 14.078], [3.631, -11.491, 14.078], [6.094, -7.231, 14.076], [13.481, -11.488, 14.08], [3.632, -2.965, 14.077], [11.018, -7.229, 14.079], [8.55, -2.965, 14.077], [9.578, -12.803, 14.577], [4.662, -12.797, 14.576], [7.128, -8.533, 14.58], [2.196, -8.536, 14.571], [4.663, -4.268, 14.582], [12.046, -8.54, 14.57], [9.574, -4.276, 14.574], [6.212, -9.962, 14.997], [13.569, -14.217, 14.984], [3.736, -5.69, 14.998], [11.133, -9.969, 14.99], [1.28, -1.433, 14.987], [8.647, -5.693, 15.006], [8.647, -14.219, 15.009], [10.339, -12.374, 16.101], [5.408, -12.363, 16.105], [7.876, -8.1, 16.11], [2.959, -8.111, 16.095], [5.408, -3.831, 16.113], [12.812, -8.114, 16.092], [10.336, -3.844, 16.096], [10.991, -10.811, 16.495], [6.06, -10.799, 16.502], [8.522, -6.535, 16.512], [3.597, -6.543, 16.496], [6.054, -2.267, 16.516], [1.152, -2.286, 16.486], [13.443, -15.069, 16.484], [7.472, -11.124, 17.502], [2.575, -11.111, 17.446], [5.025, -6.844, 17.48], [12.404, -11.134, 17.495], [2.582, -2.595, 17.467], [9.952, -6.835, 17.496], [7.482, -2.584, 17.497], [9.976, -9.812, 17.518], [5.064, -9.79, 17.534], [7.517, -5.558, 17.564], [2.569, -5.576, 17.535], [7.524, -14.066, 17.568], [12.45, -5.572, 17.529], [12.434, -14.096, 17.536], [7.427, -11.244, 19.242], [2.529, -11.25, 19.186], [4.971, -6.97, 19.22], [12.355, -11.256, 19.237], [2.528, -2.715, 19.208], [9.905, -6.97, 19.237], [7.444, -2.717, 19.237], [6.572, -9.925, 19.997], [13.984, -14.2, 19.953], [4.108, -5.65, 19.964], [11.49, -9.934, 19.974], [1.669, -1.398, 19.967], [9.035, -5.677, 20.021], [9.052, -14.201, 20.014], [6.673, -12.684, 19.868], [11.581, -4.155, 19.773], [4.185, -8.408, 19.812], [11.588, -12.7, 19.831], [1.724, -4.142, 19.798], [9.114, -8.415, 19.802], [6.655, -4.152, 19.828], [7.47, -14.112, 19.304], [12.392, -5.595, 19.261], [4.995, -9.834, 19.267], [12.388, -14.129, 19.27], [2.517, -5.584, 19.269], [9.912, -9.846, 19.251], [7.456, -5.589, 19.299], [4.136, -11.239, 19.828], [11.516, -15.507, 19.875], [1.646, -6.953, 19.897], [9.046, -11.229, 19.854], [11.512, -6.962, 19.881], [6.568, -6.963, 19.889], [4.128, -2.71, 19.867], [10.696, -20.614, 23.182], [6.614, -19.196, 23.276], [14.841, -21.992, 23.193], [9.906, -16.338, 23.256], [5.789, -14.911, 23.263], [13.986, -17.739, 23.245], [11.571, -24.898, 23.19], [7.439, -23.46, 23.265], [15.673, -26.271, 23.257], [13.155, -20.135, 24.877], [9.099, -18.726, 24.921], [4.965, -17.284, 24.935], [12.36, -15.839, 24.936], [8.266, -14.432, 24.926], [4.137, -13.029, 24.943], [14.01, -24.353, 24.89], [9.939, -22.993, 24.884], [5.812, -21.564, 24.966], [12.375, -22.51, 27.81], [8.272, -21.088, 27.81], [4.168, -19.667, 27.81], [11.554, -18.245, 27.81], [7.451, -16.824, 27.81], [3.348, -15.403, 27.81], [10.734, -13.981, 27.81], [6.63, -12.56, 27.81], [2.527, -11.139, 27.81], [10.734, -20.614, 29.422], [6.63, -19.193, 29.422], [14.837, -22.036, 29.422], [9.913, -16.35, 29.422], [5.81, -14.929, 29.422], [14.016, -17.772, 29.422], [11.554, -24.878, 29.422], [7.451, -23.457, 29.422], [15.657, -26.3, 29.422], [13.195, -20.14, 31.821], [9.092, -18.719, 31.821], [4.989, -17.298, 31.821], [12.375, -15.876, 31.821], [8.272, -14.455, 31.821], [4.168, -13.034, 31.821], [14.016, -24.405, 31.821], [9.913, -22.983, 31.821], [5.81, -21.562, 31.821], [12.375, -22.51, 33.434], [8.272, -21.088, 33.434], [4.168, -19.667, 33.434], [11.554, -18.245, 33.434], [7.451, -16.824, 33.434], [3.348, -15.403, 33.434], [10.734, -13.981, 33.434], [6.63, -12.56, 33.434], [2.527, -11.139, 33.434]]}, "structure_relaxed_by_DFT": {"cell_angstrom": [[2.462, -12.792, 0.0], [12.309, -4.264, 0.0], [0.0, 0.0, 38.934]], "elements": ["O", "O", "O", "O", "O", "O", "O", "Ge", "Ge", "Ge", "Ge", "Ge", "Ge", "Ge", "O", "O", "O", "O", "O", "O", "O", "O", "O", "O", "O", "O", "O", "O", "Ge", "Ge", "Ge", "Ge", "Ge", "Ge", "Ge", "O", "O", "O", "O", "O", "O", "O", "O", "O", "O", "O", "O", "O", "O", "Ge", "Ge", "Ge", "Ge", "Ge", "Ge", "Ge", "O", "O", "O", "O", "O", "O", "O", "O", "O", "O", "O", "O", "O", "O", "Ge", "Ge", "Ge", "Ge", "Ge", "Ge", "Ge", "O", "O", "O", "O", "O", "O", "O", "O", "O", "O", "O", "O", "O", "O", "Ge", "Ge", "Ge", "Ge", "Ge", "Ge", "Ge", "O", "O", "O", "O", "O", "O", "O", "O", "O", "O", "O", "O", "O", "O", "Ge", "Ge", "Ge", "Ge", "Ge", "Ge", "Ge", "O", "O", "O", "O", "O", "O", "O", "O", "O", "O", "O", "O", "O", "O", "Ge", "Ge", "Ge", "Ge", "Ge", "Ge", "Ge", "O", "O", "O", "O", "O", "O", "O", "O", "O", "O", "O", "O", "O", "O", "Ge", "Ge", "Ge", "Ge", "Ge", "Ge", "Ge", "O", "O", "O", "O", "O", "O", "O", "O", "O", "O", "O", "O", "O", "O", "Ge", "Ge", "Ge", "Ge", "Ge", "Ge", "Ge", "O", "O", "O", "O", "O", "O", "O", "Bi", "Bi", "Bi", "Bi", "Bi", "Bi", "Bi", "Bi", "Bi", "Bi", "Bi", "Bi", "Bi", "Bi", "Bi", "Bi", "Bi", "Bi", "Bi", "Bi", "Bi", "Bi", "Bi", "Bi", "Bi", "Bi", "Bi", "Bi", "Bi", "Bi", "Bi", "Bi", "Bi", "Bi", "Bi", "Bi", "Bi", "Bi", "Bi", "Bi", "Bi", "Bi", "Bi", "Bi", "Bi", "Bi", "Bi", "Bi", "Bi", "Bi", "Bi", "Bi", "Bi", "Bi"], "positions_angstrom": [[10.344, -14.812, 5.597], [2.959, -2.02, 5.597], [7.882, -10.548, 5.597], [2.959, -10.548, 5.597], [5.421, -6.284, 5.597], [12.806, -10.548, 5.597], [10.344, -6.284, 5.597], [11.124, -13.364, 6.151], [6.2, -13.364, 6.151], [8.662, -9.1, 6.151], [3.739, -9.1, 6.151], [6.2, -4.836, 6.151], [1.277, -4.836, 6.151], [11.124, -4.836, 6.151], [7.855, -13.357, 5.665], [0.469, -0.565, 5.665], [5.393, -9.093, 5.665], [12.779, -13.357, 5.665], [2.931, -4.829, 5.665], [10.317, -9.093, 5.665], [7.855, -4.829, 5.665], [10.274, -12.003, 5.5], [5.35, -12.003, 5.5], [7.812, -7.739, 5.5], [2.889, -7.739, 5.5], [5.35, -3.475, 5.5], [12.736, -7.739, 5.5], [12.736, -16.267, 5.5], [8.692, -11.94, 6.218], [3.769, -11.94, 6.218], [6.23, -7.676, 6.218], [13.616, -11.94, 6.218], [3.769, -3.412, 6.218], [11.154, -7.676, 6.218], [8.692, -3.412, 6.218], [8.645, -9.071, 7.902], [3.721, -9.071, 7.902], [6.183, -4.806, 7.902], [1.259, -4.806, 7.902], [6.183, -13.335, 7.902], [11.107, -4.806, 7.902], [11.107, -13.335, 7.902], [8.752, -11.855, 7.98], [3.828, -11.855, 7.98], [6.29, -7.591, 7.98], [13.676, -11.855, 7.98], [3.828, -3.327, 7.98], [11.214, -7.591, 7.98], [8.752, -3.327, 7.98], [9.743, -12.954, 8.916], [4.819, -12.954, 8.916], [7.281, -8.69, 8.916], [2.357, -8.69, 8.916], [4.819, -4.426, 8.916], [12.205, -8.69, 8.916], [9.743, -4.426, 8.916], [6.236, -10.022, 9.336], [13.621, -14.286, 9.336], [3.774, -5.758, 9.336], [11.159, -10.022, 9.336], [1.312, -1.494, 9.336], [8.697, -5.758, 9.336], [8.697, -14.286, 9.336], [10.436, -12.447, 10.434], [5.512, -12.447, 10.434], [7.974, -8.183, 10.434], [3.05, -8.183, 10.434], [5.512, -3.919, 10.434], [12.898, -8.183, 10.434], [10.436, -3.919, 10.434], [11.203, -10.935, 10.822], [6.279, -10.935, 10.822], [8.741, -6.671, 10.822], [3.818, -6.671, 10.822], [6.279, -2.407, 10.822], [1.356, -2.407, 10.822], [13.665, -15.199, 10.822], [7.94, -11.151, 11.302], [3.016, -11.151, 11.302], [5.478, -6.887, 11.302], [12.864, -11.151, 11.302], [3.016, -2.623, 11.302], [10.402, -6.887, 11.302], [10.402, -15.415, 11.302], [10.402, -10.2, 12.193], [5.478, -10.2, 12.193], [7.94, -5.936, 12.193], [3.016, -5.936, 12.193], [7.94, -14.464, 12.193], [0.554, -1.672, 12.193], [12.864, -14.464, 12.193], [8.747, -10.434, 12.684], [3.823, -10.434, 12.684], [6.285, -6.17, 12.684], [1.361, -6.17, 12.684], [3.823, -1.906, 12.684], [11.209, -6.17, 12.684], [11.209, -14.698, 12.684], [8.197, -8.877, 13.248], [3.269, -8.876, 13.241], [5.739, -4.611, 13.251], [13.121, -8.872, 13.236], [5.736, -13.14, 13.25], [10.648, -4.615, 13.243], [10.651, -13.142, 13.242], [8.543, -11.503, 14.063], [3.618, -11.501, 14.063], [6.084, -7.24, 14.062], [13.47, -11.497, 14.066], [3.623, -2.976, 14.063], [11.008, -7.238, 14.064], [8.539, -2.975, 14.062], [9.568, -12.813, 14.576], [4.651, -12.804, 14.582], [7.113, -8.543, 14.581], [2.186, -8.544, 14.574], [4.656, -4.276, 14.585], [12.039, -8.545, 14.572], [9.562, -4.286, 14.574], [6.185, -9.963, 14.994], [13.551, -14.22, 14.976], [3.735, -5.702, 14.991], [11.124, -9.976, 14.975], [1.265, -1.436, 14.986], [8.632, -5.701, 14.996], [8.642, -14.231, 14.999], [10.346, -12.379, 16.079], [5.409, -12.361, 16.094], [7.884, -8.108, 16.09], [2.962, -8.114, 16.079], [5.417, -3.836, 16.097], [12.815, -8.115, 16.077], [10.339, -3.848, 16.077], [10.996, -10.815, 16.494], [6.056, -10.796, 16.517], [8.523, -6.542, 16.517], [3.603, -6.548, 16.506], [6.066, -2.272, 16.524], [1.151, -2.286, 16.5], [13.444, -15.073, 16.488], [7.482, -11.127, 17.486], [2.59, -11.125, 17.418], [5.028, -6.866, 17.48], [12.416, -11.146, 17.472], [2.588, -2.596, 17.461], [9.959, -6.844, 17.48], [7.496, -2.597, 17.489], [9.975, -9.819, 17.501], [5.058, -9.796, 17.546], [7.503, -5.575, 17.554], [2.569, -5.574, 17.521], [7.526, -14.072, 17.556], [12.442, -5.584, 17.535], [12.433, -14.11, 17.536], [7.44, -11.24, 19.239], [2.541, -11.244, 19.168], [4.972, -6.966, 19.235], [12.362, -11.248, 19.225], [2.53, -2.703, 19.214], [9.904, -6.964, 19.233], [7.453, -2.707, 19.244], [6.597, -9.908, 19.984], [14.012, -14.177, 19.923], [4.118, -5.623, 19.942], [11.508, -9.907, 19.94], [1.675, -1.379, 19.962], [9.046, -5.649, 19.99], [9.063, -14.178, 19.996], [6.654, -12.677, 19.828], [11.563, -4.138, 19.739], [4.181, -8.405, 19.814], [11.577, -12.689, 19.801], [1.708, -4.133, 19.772], [9.095, -8.411, 19.764], [6.637, -4.143, 19.794], [7.473, -14.106, 19.302], [12.388, -5.587, 19.281], [5.005, -9.832, 19.293], [12.399, -14.121, 19.282], [2.52, -5.573, 19.265], [9.917, -9.84, 19.244], [7.454, -5.582, 19.3], [4.147, -11.255, 19.81], [11.527, -15.506, 19.873], [1.662, -6.963, 19.862], [9.066, -11.239, 19.828], [11.511, -6.968, 19.873], [6.575, -6.963, 19.887], [4.14, -2.718, 19.842], [10.729, -20.634, 23.251], [6.631, -19.212, 23.299], [14.866, -22.03, 23.245], [9.911, -16.35, 23.271], [5.821, -14.927, 23.292], [14.025, -17.772, 23.257], [11.559, -24.899, 23.315], [7.453, -23.461, 23.295], [15.671, -26.286, 23.282], [13.2, -20.147, 24.938], [9.112, -18.729, 24.958], [4.992, -17.296, 24.981], [12.377, -15.876, 24.949], [8.277, -14.474, 25.002], [4.161, -13.038, 24.977], [14.034, -24.378, 24.968], [9.914, -22.976, 24.985], [5.809, -21.571, 25.0], [12.367, -22.501, 27.728], [8.264, -21.08, 27.728], [4.161, -19.658, 27.728], [11.546, -18.237, 27.728], [7.443, -16.815, 27.728], [3.34, -15.394, 27.728], [10.726, -13.973, 27.728], [6.623, -12.551, 27.728], [2.52, -11.13, 27.728], [10.726, -20.606, 29.341], [6.623, -19.184, 29.341], [14.829, -22.027, 29.341], [9.905, -16.342, 29.341], [5.802, -14.92, 29.341], [14.008, -17.763, 29.341], [11.546, -24.87, 29.341], [7.443, -23.448, 29.341], [15.65, -26.291, 29.341], [13.188, -20.132, 31.74], [9.085, -18.711, 31.74], [4.981, -17.289, 31.74], [12.367, -15.868, 31.74], [8.264, -14.446, 31.74], [4.161, -13.025, 31.74], [14.008, -24.396, 31.74], [9.905, -22.975, 31.74], [5.802, -21.553, 31.74], [12.367, -22.501, 33.352], [8.264, -21.08, 33.352], [4.161, -19.658, 33.352], [11.546, -18.237, 33.352], [7.443, -16.815, 33.352], [3.34, -15.394, 33.352], [10.726, -13.973, 33.352], [6.623, -12.551, 33.352], [2.52, -11.13, 33.352]]}, "notes_on_the_results": {"known_limit": "The work to part is the strained film's, while the metal's surface energy is the unstrained one. The contact angle, the cap on the work of adhesion and any interface energy therefore mix the two, and may be biased where the strain changes the film's area by over 5%, as it does in this cell. The size of that bias wasn't calculated. "}, "run_times": ["search of a film's placings with PET-MAD (243 atoms): 163 s on 16 vCPUs (AMD EPYC).", "r²SCAN+rVV10 relaxation of a slab (243 atoms): 247 s on 60 vCPUs (AMD EPYC).", "r²SCAN+rVV10 relaxation of a slab, 4 runs (54 to 189 atoms): 62 to 289 s each on 16 vCPUs (AMD EPYC, Intel Xeon).", "r²SCAN+rVV10 levels of a slab (243 atoms): 77 s on 60 vCPUs (AMD EPYC)."]}